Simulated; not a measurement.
{"formula": "Fr5ClF4", "space_group": "C2/m", "property": "spin–orbit splittings at the band edges", "method": {"name": "r²SCAN with spin–orbit coupling", "program": "dft", "known_error": "In our tests on 11 semiconductors with no atom heavier than tellurium, r²SCAN's split-off energies were typically 5% under the measured ones (in Carrier and Wei, arXiv:cond-mat/0403409), while its gaps are usually too narrow, and its spin splittings have had only one test against measurement (Sakano et al., arXiv:1205.3005)."}, "notes": ["The bands, and so the gap, were made self-consistent with spin–orbit coupling, with no atom moved.", "The crystal has an inversion, which with time reversal keeps every level twofold, so no band's spins are split.", "Coordinates of k are in the reciprocal axes of the conventional cell.", "The remaining notes are on the crystal's structure and ground state.", "Nearly all the compounds of Fr from which the hull is built are copies of like elements' compounds, so a missing competing phase is likelier than usual.", "The gap of a halide in r²SCAN+rVV10 is typically 25 to 35% too narrow, by our tests.", "With spin–orbit coupling a gap in r²SCAN+rVV10 is usually too narrow, so it needn't be nearer the real one than the gap without."], "structure": {"cell": {"a": 14.664, "b": 4.395, "c": 11.061, "beta": 119.6}, "sites": [["Fr", "2a", 0, 0, 0], ["Fr", "4i", 0.2076, 0, 0.8228], ["Fr", "4i", 0.3843, 0, 0.6209], ["Cl", "2c", 0, 0, 0.5], ["F", "4i", 0.205, 0, 0.2847], ["F", "4i", 0.4098, 0, 0.1045]], "relaxed_in": "r²SCAN+rVV10", "starting_structure": "a guess, made by putting other elements into another crystal's structure, with its cell estimated from like compounds, by learned potentials and a fit to DFT's volumes"}, "values": {"r²SCAN_gap_without_the_coupling_eV": 5.14, "r²SCAN_gap_with_the_coupling_eV": 4.97, "valence_top_at": "zone-boundary point k = (0.5, 0.5, 0)", "conduction_bottom_at": "Γ", "valence_spin_splitting_meV": 0, "valence_spin_splitting_coefficient_α_eV_Å": 0, "conduction_spin_splitting_meV": 0, "conduction_spin_splitting_coefficient_α_eV_Å": 0}, "ground_state": {"method": "r²SCAN+rVV10", "program": "dft", "energy_above_hull_meV_per_atom": 34, "magnetic_order": "none"}, "notes_on_the_results": {"notes": ["Without the coupling, the valence edge at the zone-boundary point k = (0.5, 0.5, 0) has three levels within 94 meV. With it, the second pair of levels there lies 90 meV lower than the first, and the third 333 meV lower. The closest fit to one threefold level has a split-off energy of 280 meV. That doesn't count as a value, since without the coupling another level lies only 269 meV beyond them, and may be among those pairs.", "Without the coupling, the conduction edge isn't a threefold level that lies clear of the other bands, so it gets no split-off energy."]}, "run_times": {"this_property": ["r²SCAN single point, 2 runs (10 atoms): 22 s (36 k-points) and 44 s (120 k-points) on 4 vCPUs (Intel Xeon).", "r²SCAN single point with band energies (10 atoms, 36 k-points, bands at 86 k-points): 17 s on 16 vCPUs (Intel Xeon).", "r²SCAN single point with band energies (10 atoms, 36 k-points, bands at 20 k-points): 27 s on 4 vCPUs (Intel Xeon).", "r²SCAN+SOC single point with band energies (10 atoms, 36 k-points, with a search for the band edges over many further k-points): 8.3 min on 16 vCPUs (Intel Xeon).", "Together these used 2.4 vCPU-hours."]}}